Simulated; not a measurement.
{"material": "amorphous SiO₂/largely crystalline HfO₂ with an oxide layer of Ce, at 3.6×10¹⁴ cations/cm²", "family": "thinner and thicker dipole layers between amorphous silica and largely crystalline hafnia", "design": {"dopant": "Ce", "codopant": null, "share": 50, "cations": 4}, "added_cations_1e14_per_cm2": {"Ce": 3.63}, "method": "Learned potentials made this structure. NEP89 quenched the two films, and PET-MAD relaxed them, and then, with every mass set to 25 u, melted the middle of the stack at 5000 K, held it at 3200 K for 4.5 ps, cooled it to 1400 K in 9 ps and then to 100 K, and relaxed it. r²SCAN at 500 eV (PAW, Γ point, dipole correction) then relaxed it for up to 12 steps, towards 0.12 eV/Å. Atoms tagged 0 stayed where the potentials put them, and those tagged 2 moved as one body. The undoped stacks' and crystalline oxides' values were calculated beforehand in the DFT code, with the same PAW files. A threshold shift is the vacuum step of a blank, which is the same stack with a layer of HfO₂, less this stack's. The blank's layer has as many cations as this one. What HSE06 adds to the blank is taken from a blank with eight. No cell was tested for whether bonds still join the silica to the hafnia.", "check_against_measurements": "At this dose the method failed its check. With La, Al and Y, mean shifts from the blank were 0.165 V off, where predicting no shift gives 0.166, though the three came out in the measured order. From the stack with no layer, which wasn't the check's zero, they were 0.05 V off. The measured values were interpolated or scaled from other doses, and the other elements and quantities are unchecked at this one. No measured shift was compared for Ce.", "limits": "There is no silicon channel, gate metal or fixed charge, and the layer was put at the interface by hand. The potentials have no explicit long-range electrostatics. PET-MAD's energies favour large dipoles more than r²SCAN's do, so it probably exaggerates differences between layers. The slab's free faces can set its gap. The melt's height is fixed by an assumed volume for each oxide, which the added thickness mostly repeats.", "note": "This is one small glass. Its step scatters from glass to glass by 0.6 to 1.2 V, depending on the layer, so only the mean of many is a prediction. A state's shares are as the DFT code divides it among the atoms, and another division would give other shares.", "zero_of_the_shifts": "The blank only adds HfO₂ to HfO₂, which should shift nothing, yet its vacuum step lies 0.21 ± 0.05 V from that of the stack with no layer, for an unknown cause. So the zero of these shifts is unsure by about that much, and those from the blank were mostly more negative than the measured ones.", "threshold_shift_of_all_cells_V": {"mean": -0.343, "standard_error": 0.061, "cells": 125, "mean_from_the_stack_with_no_layer": -0.133}, "r2SCAN": {"vacuum_step_hafnia_less_silica_eV": -1.539, "slab_gap_eV": 2.021, "highest_filled_state_shares": {"O": 0.95, "Si": 0.03, "Hf": 0.0, "Ce": 0.02}, "lowest_empty_state_shares": {"O": 0.04, "Si": 0.0, "Hf": 0.0, "Ce": 0.96}, "threshold_shift_V": 0.316, "largest_force_left_eV_per_angstrom": 0.061, "dopants": {"Ce": {"effective_coordination_number": 5.05, "oxygen_bond_angstrom": 2.21, "share_of_its_oxygens_on_Si": 0.47, "share_of_its_oxygens_on_Hf": 0.47}}, "Si_O_Si_bridges": 42, "oxygens_on_one_Si": 12, "O_O_bonds": 0}, "structure_from_the_learned_potentials": {"cell_angstrom": [10.5, 10.5, 28.0], "elements": "O O Si O Si O Si O O O O Si O Si O O Si O O O O O O Si O O O O Si O O O Si Si Si O O Si O O Si O Si O O Si Si O O Si O Si Si O Si Si O O O O O O O O O O O Si O O Si Si Hf O O Hf O Hf Hf O O O O O O Hf O Hf O O O O O Hf Hf O Hf Hf O O Hf Hf O O Hf Hf Hf O O Hf O Hf O O O O O O Hf Hf O O O Hf O Hf O O O O O O O O O O O O Hf O O O Hf Hf O Ce O Ce Ce O O O O O O Ce", "tags": "111000110001001010101111110011110111101001001100010100001011100110110101222222112212222211212222122111211211212111222212121211211121111121121121111111111111", "positions_angstrom": [[7.27, 3.316, 10.824], [4.935, 4.217, 9.825], [0.645, 6.425, 11.133], [10.055, 2.446, 9.106], [4.059, 4.326, 6.156], [10.076, 6.903, 7.948], [5.146, 3.988, 13.672], [8.266, 1.475, 12.556], [9.13, 8.247, 6.069], [6.52, 6.773, 7.911], [8.006, 0.011, 6.001], [5.871, 6.958, 13.067], [5.602, 4.932, 6.09], [1.937, 6.441, 5.848], [1.141, 7.483, 9.912], [5.473, 0.71, 6.738], [9.368, 4.804, 14.538], [7.048, 4.171, 8.143], [8.012, 4.82, 15.431], [9.766, 10.467, 7.854], [8.84, 0.365, 10.262], [6.56, 3.055, 13.49], [4.022, 9.985, 9.754], [4.1, 1.066, 9.407], [3.266, 6.064, 9.893], [2.587, 0.821, 12.797], [3.003, 5.303, 5.31], [2.064, 6.485, 7.473], [9.018, 0.208, 11.828], [9.853, 6.347, 14.231], [2.13, 3.618, 9.535], [7.204, 6.968, 12.083], [3.913, 1.186, 6.582], [8.356, 7.79, 11.353], [6.256, 3.361, 9.434], [5.874, 9.554, 17.219], [4.008, 3.118, 12.923], [9.46, 9.825, 6.364], [5.613, 7.842, 10.023], [7.665, 1.368, 8.196], [1.809, 9.397, 6.106], [8.19, 7.937, 9.774], [6.841, 5.403, 7.088], [6.835, 9.361, 8.114], [6.529, 7.483, 14.442], [0.668, 3.336, 10.188], [6.793, 7.977, 8.97], [0.389, 10.054, 5.58], [3.007, 0.001, 5.873], [3.944, 1.597, 12.309], [3.948, 2.685, 5.864], [3.445, 4.602, 9.249], [1.074, 7.456, 8.309], [0.328, 6.162, 5.543], [9.141, 1.09, 8.87], [9.542, 6.713, 6.421], [3.599, 1.81, 10.746], [3.537, 4.511, 7.637], [4.624, 7.871, 12.576], [4.902, 4.006, 15.239], [0.773, 2.502, 11.614], [3.166, 1.264, 8.028], [1.465, 8.93, 7.668], [0.255, 4.901, 10.606], [5.453, 5.388, 12.981], [2.218, 7.992, 5.344], [0.072, 0.112, 12.201], [7.806, 3.066, 12.373], [8.254, 5.712, 6.308], [5.538, 1.887, 9.173], [6.946, 0.243, 7.244], [1.041, 1.309, 12.744], [9.57, 8.767, 22.253], [2.567, 2.269, 20.684], [7.816, 4.673, 22.679], [7.819, 0.859, 21.164], [9.565, 2.272, 20.681], [4.318, 0.859, 21.167], [6.273, 1.077, 14.514], [7.807, 1.0, 18.987], [2.567, 7.517, 20.667], [0.819, 9.911, 22.685], [0.649, 8.788, 18.328], [7.822, 9.916, 22.685], [9.569, 4.99, 20.865], [6.069, 8.768, 22.257], [6.067, 10.244, 20.875], [0.82, 6.105, 21.147], [0.519, 3.451, 18.38], [8.18, 3.457, 18.279], [4.315, 9.915, 22.69], [2.263, 1.18, 16.933], [9.574, 7.518, 20.665], [2.569, 3.523, 22.265], [6.068, 3.526, 22.26], [7.816, 2.23, 22.636], [2.373, 2.375, 18.525], [9.567, 3.524, 22.263], [9.57, 10.244, 20.869], [5.291, 0.822, 12.725], [3.936, 10.384, 16.973], [7.602, 5.189, 17.369], [4.32, 2.228, 22.641], [6.748, 1.581, 16.617], [5.869, 7.947, 18.572], [0.819, 0.858, 21.163], [9.624, 2.032, 18.574], [0.847, 6.245, 19.067], [0.818, 7.469, 22.623], [9.457, 7.686, 18.518], [0.819, 4.667, 22.681], [0.791, 5.05, 17.212], [0.255, 9.031, 14.675], [7.619, 10.197, 14.98], [6.069, 4.991, 20.859], [7.821, 7.475, 22.618], [6.064, 2.27, 20.68], [2.57, 4.988, 20.867], [2.292, 7.732, 18.564], [7.819, 6.108, 21.145], [9.524, 6.059, 17.261], [4.32, 4.672, 22.681], [7.759, 6.338, 19.074], [2.568, 8.766, 22.255], [2.505, 9.326, 15.975], [7.774, 10.226, 17.16], [0.814, 2.224, 22.638], [4.241, 6.472, 18.934], [8.376, 9.241, 12.195], [3.904, 8.972, 18.517], [6.07, 7.521, 20.666], [1.754, 6.755, 12.259], [4.344, 1.456, 18.631], [0.865, 1.094, 19.142], [9.697, 0.762, 16.956], [3.598, 6.51, 14.796], [4.322, 7.474, 22.618], [7.774, 8.881, 18.793], [6.284, 2.376, 18.392], [2.568, 10.242, 20.871], [2.073, 6.623, 16.818], [5.785, 4.178, 17.839], [4.319, 6.107, 21.146], [0.811, 0.141, 15.816], [0.667, 1.44, 14.32], [4.271, 5.464, 16.714], [8.875, 8.554, 16.636], [3.664, 8.025, 10.674], [1.955, 7.507, 14.474], [2.739, 4.081, 17.504], [4.62, 0.626, 15.305], [0.122, 4.264, 15.451], [6.154, 6.686, 17.037], [9.755, 7.088, 11.625], [8.938, 4.013, 13.084], [8.581, 8.113, 14.581]]}, "structure_after_r2SCAN": {"cell_angstrom": [10.5, 10.5, 28.0], "elements": "O O Si O Si O Si O O O O Si O Si O O Si O O O O O O Si O O O O Si O O O Si Si Si O O Si O O Si O Si O O Si Si O O Si O Si Si O Si Si O O O O O O O O O O O Si O O Si Si Hf O O Hf O Hf Hf O O O O O O Hf O Hf O O O O O Hf Hf O Hf Hf O O Hf Hf O O Hf Hf Hf O O Hf O Hf O O O O O O Hf Hf O O O Hf O Hf O O O O O O O O O O O O Hf O O O Hf Hf O Ce O Ce Ce O O O O O O Ce", "tags": "111000110001001010101111110011110111101001001100010100001011100110110101222222112212222211212222122111211211212111222212121211211121111121121121111111111111", "positions_angstrom": [[7.175, 3.257, 10.781], [4.882, 4.19, 9.819], [0.537, 6.4, 11.11], [10.055, 2.446, 9.106], [4.059, 4.326, 6.156], [10.076, 6.903, 7.948], [4.904, 3.866, 13.551], [8.078, 1.365, 12.503], [9.13, 8.247, 6.069], [6.52, 6.773, 7.911], [8.006, 0.011, 6.001], [5.695, 6.798, 13.009], [5.602, 4.932, 6.09], [1.937, 6.441, 5.848], [1.087, 7.47, 9.92], [5.473, 0.71, 6.738], [8.953, 4.66, 14.499], [7.048, 4.171, 8.143], [7.546, 4.616, 15.305], [9.766, 10.467, 7.854], [8.737, 0.323, 10.205], [6.27, 2.883, 13.38], [4.103, 9.932, 9.622], [4.087, 1.02, 9.367], [3.236, 6.073, 9.85], [2.319, 0.803, 12.778], [3.003, 5.303, 5.31], [2.064, 6.485, 7.473], [8.846, 0.134, 11.768], [9.505, 6.2, 14.268], [2.076, 3.644, 9.567], [7.124, 6.89, 12.146], [3.913, 1.186, 6.582], [8.251, 7.714, 11.351], [6.208, 3.35, 9.405], [5.293, 9.292, 17.099], [3.747, 3.061, 12.762], [9.46, 9.825, 6.364], [5.639, 7.827, 10.05], [7.665, 1.368, 8.196], [1.809, 9.397, 6.106], [8.184, 7.853, 9.768], [6.841, 5.403, 7.088], [6.835, 9.361, 8.114], [6.233, 7.214, 14.461], [0.597, 3.342, 10.187], [6.793, 7.977, 8.97], [0.389, 10.054, 5.58], [3.007, 0.001, 5.873], [3.661, 1.524, 12.217], [3.948, 2.685, 5.864], [3.401, 4.594, 9.244], [1.074, 7.456, 8.309], [0.328, 6.162, 5.543], [9.141, 1.09, 8.87], [9.542, 6.713, 6.421], [3.372, 1.665, 10.647], [3.537, 4.511, 7.637], [4.526, 7.778, 12.517], [4.576, 3.843, 15.103], [0.604, 2.517, 11.624], [3.166, 1.264, 8.028], [1.465, 8.93, 7.668], [0.141, 4.901, 10.555], [5.256, 5.252, 12.845], [2.218, 7.992, 5.344], [-0.089, 0.049, 12.101], [7.569, 2.924, 12.338], [8.254, 5.712, 6.308], [5.496, 1.869, 9.19], [6.946, 0.243, 7.244], [0.783, 1.28, 12.716], [8.913, 8.526, 22.126], [1.909, 2.028, 20.557], [7.158, 4.432, 22.552], [7.162, 0.618, 21.037], [8.907, 2.03, 20.554], [3.66, 0.618, 21.04], [5.756, 0.909, 14.501], [7.192, 0.774, 18.872], [1.91, 7.276, 20.54], [0.161, 9.67, 22.558], [0.045, 8.574, 18.296], [7.164, 9.674, 22.558], [8.911, 4.749, 20.738], [5.412, 8.527, 22.13], [5.41, 10.003, 20.748], [0.163, 5.864, 21.02], [-0.094, 3.247, 18.331], [7.545, 3.244, 18.152], [3.658, 9.674, 22.563], [1.718, 0.999, 16.813], [8.916, 7.276, 20.538], [1.912, 3.282, 22.138], [5.41, 3.285, 22.133], [7.159, 1.988, 22.509], [1.743, 2.153, 18.423], [8.909, 3.283, 22.136], [8.912, 10.003, 20.742], [4.967, 0.696, 12.633], [3.391, 10.18, 16.882], [6.994, 4.968, 17.217], [3.662, 1.986, 22.514], [6.105, 1.362, 16.562], [5.266, 7.691, 18.45], [0.161, 0.617, 21.036], [8.998, 1.837, 18.454], [0.23, 6.039, 18.949], [0.161, 7.228, 22.496], [8.856, 7.462, 18.412], [0.161, 4.426, 22.554], [0.208, 4.838, 17.167], [-0.243, 8.94, 14.545], [7.064, 10.013, 14.907], [5.411, 4.75, 20.732], [7.164, 7.234, 22.491], [5.406, 2.029, 20.553], [1.913, 4.747, 20.74], [1.699, 7.536, 18.445], [7.162, 5.867, 21.018], [8.913, 5.837, 17.168], [3.662, 4.431, 22.554], [7.108, 6.105, 18.938], [1.911, 8.525, 22.128], [1.903, 9.104, 15.988], [7.179, 9.999, 17.086], [0.157, 1.983, 22.51], [3.601, 6.234, 18.797], [8.187, 9.182, 12.138], [3.325, 8.753, 18.426], [5.413, 7.28, 20.539], [1.607, 6.644, 12.282], [3.725, 1.212, 18.546], [0.226, 0.867, 19.003], [9.09, 0.619, 16.803], [3.143, 6.392, 14.743], [3.664, 7.233, 22.491], [7.158, 8.644, 18.687], [5.659, 2.182, 18.328], [1.911, 10.001, 20.744], [1.486, 6.398, 16.7], [5.16, 3.956, 17.74], [3.661, 5.866, 21.019], [0.258, 0.011, 15.746], [0.295, 1.332, 14.265], [3.674, 5.214, 16.588], [8.389, 8.412, 16.569], [3.651, 8.039, 10.615], [1.423, 7.313, 14.472], [2.125, 3.839, 17.384], [4.075, 0.318, 15.164], [-0.354, 4.029, 15.413], [5.528, 6.442, 16.906], [9.668, 7.068, 11.665], [8.652, 3.914, 13.031], [8.192, 8.008, 14.485]]}, "run_times": ["melt and quench of 2 cells with the learned potential PET-MAD, 64 runs (156 atoms): 2,606 to 5,207 s each on 4 vCPUs (AMD EPYC, Intel Xeon).", "r²SCAN relaxation, 128 runs (156 atoms): 310 to 4,120 s each on 16 vCPUs (AMD EPYC, Intel Xeon).", "HSE06 single point, 4 runs (156 atoms): 414 to 1,351 s each on 16 vCPUs (AMD EPYC)."]}